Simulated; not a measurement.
{"formula": "U2O2Cl5", "space_group": "Cmmm", "property": "magnetic ground state among collinear orders", "method": {"name": "r²SCAN+U (U = 1 eV on uranium)", "program": "dft", "known_error": "On oxides and halides of Ce and uranium we have tested it on only two measured magnets, which are too few to give its error."}, "notes": ["The moments are spins alone, and a site's is that within a sphere whose radius is about 0.4 of its atom's shortest bond.", "A label such as Cl2 counts that element's sites, in the structure's order.", "The values with spin–orbit coupling rest on a further run, with no atom moved and the spins started along c. All the others leave it out. A small change in an actinide's spin doesn't show that the coupling matters little.", "A real form can lie above another if it is made at high pressure or temperature. DFT can also misrank two forms, as r²SCAN puts rutile above anatase, and hcp Co above bcc.", "The moments on uranium are the spins alone, without the orbital moment, which opposes the spin and is usually as large or larger. The real moments on uranium, and their order, may be quite different, or they may vanish.", "In our tests on UO₂, CeO₂ and CeF₃, the gap in r²SCAN+U was about 1 to 3 eV too narrow (against the measured gaps in Chen and Kaltsoyannis, J. Phys. Chem. C 126, 11426, 2022; Lukens et al., Chemical Science, 2023; and Itoh et al., Journal of Luminescence, 2009)."], "caution": "Some of these results are doubtful; see the notes after them.", "values": {"magnetic_order": "antiferromagnetic", "kind_of_order_is_decided_in_this_method": true, "net_moment_μB_per_formula_unit": 0.0, "site_moments_μB": {"U": [1.27, -1.27], "Cl2": [0.03, -0.03, 0.0]}, "with_spin_orbit": {"sizes_of_spin_moments_μB": {"U": 1.19}}, "without_it_on_the_same_k_points": {"sizes_of_spin_moments_μB": {"U": 1.27}}, "list_of_orders": [{"order": "the ground state's order (spins opposed in all of the U–U pairs at 4.11 Å, all at 4.52 Å and none at 5.53 Å)", "energy_meV_per_magnetic_atom": -10.4}, {"order": "spins opposed in all of the U–U pairs at 4.11 Å, none at 4.52 Å and none at 5.53 Å", "energy_meV_per_magnetic_atom": -10.2}, {"order": "spins opposed in all of the U–U pairs at 4.11 Å, all at 4.52 Å and all at 5.53 Å", "energy_meV_per_magnetic_atom": -8.0}, {"order": "spins opposed in all of the U–U pairs at 4.11 Å, none at 4.52 Å and all at 5.53 Å", "energy_meV_per_magnetic_atom": -6.9}, {"order": "parallel spins", "energy_meV_per_magnetic_atom": 0}]}, "structure": {"cell": {"a": 8.469, "b": 13.901, "c": 4.114}, "sites": [["U", "4i", 0, 0.1991, 0], ["O", "4j", 0, 0.1993, 0.5], ["Cl", "2a", 0, 0, 0], ["Cl", "8p", 0.1892, 0.3602, 0]], "relaxed_in": "r²SCAN+U (U = 1 eV on uranium)", "starting_structure": "a calculated one from the Materials Project"}, "ground_state": {"method": "r²SCAN+U", "program": "dft", "energy_above_hull_meV_per_atom": 28}, "notes_on_the_results": {"notes": ["By their coarse meshes of k-points, the list's energies can be several meV off.", "In r²SCAN the crystal comes out ferromagnetic instead.", "The crystal lies 28 meV per atom above another structure of this formula, one from our own calculations in space group C2/m.", "Spins are opposed in all of the U–U pairs at 4.11 Å and in half at 4.47 Å. The spins form (111) layers 1.4 to 2.2 Å apart, two up and two down. The pairs that O or Cl bridges at over 140° are U–O–U at 4.11 Å (180°), all opposed; and U–Cl–U at 5.53 Å (180°), all parallel.", "This is the lowest state found from 18 collinear starts. The list's distances and energies, per U, are from rougher runs with fewer k-points, on the structure relaxed from parallel spins. With the full k-points, and relaxed only where that promised a gain, this state lies 10.9 meV per U below parallel spins. Relaxing this order promised next to no gain, so its structure is the one to which the parallel start relaxed. The list leaves out further states, from −0.6 up.", "An order of the f orbitals shifts atoms by up to 0.04 Å, which is averaged out in the structure that is given.", "The electrons with a U may settle in several states, and this is the lowest that a search found in this cell. The orbitals with a U have less symmetry than the starting structure, and the atoms were free to follow. A run that starts from free atoms' orbitals, with high parallel spins, ends instead in a metal. That lies 54 meV per atom above the lowest state that a search of the orbitals finds, with both on a starting guess that a learned potential had relaxed and DFT hadn't."]}}